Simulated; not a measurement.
{"material": "amorphous Ca₀.₉Si₀.₁O₁.₁ on GaN", "family": "amorphous insulators on GaN and silicon carbide", "design": {"channel": "GaN", "host": "Ca", "guest": "Si", "share": 0.1, "nitrogen": 0}, "what": "one cell of amorphous Ca₀.₉Si₀.₁O₁.₁", "formula": "Ca48O58Si5", "method": "Quenched from the melt with the learned potential PET-MAD, which also gave the vibrations, and relaxed with its cell in r²SCAN (our DFT code). The gap with vibrations is from one snapshot, so its difference from the gap at rest is noisy. A gap is at Γ. It passes over one filled level for every 20 anions, and up to as many empty ones that are spread over fewer than ten atoms. Our DFT code is version 0.2.0, and VASP is version 6.6.1, in our patched build r10. PET-MAD gives forces in two ways, as the gradient of its energy and by a quicker direct prediction, which needn't agree with it. This cell was quenched with the gradient, and the glasses in the method's own check against measurements with the direct forces. The optical permittivity is from r²SCAN in VASP.", "check_against_measurements": {"summary": "Barriers for holes were compared with 18 photoemission values from three groups, mostly of simple oxides on GaN. A change of insulator within one group's values was 0.63 eV off, against 1.03 eV for predicting no change, but among the metal oxides alone it was hardly better than predicting no change. Barriers for electrons failed the same check (1.6 eV off, no better than no change), and oxynitrides, the interface's own dipole and the other properties are unchecked.", "properties": {"barrier for holes": {"bar": "missed, with an error in a change of 0.63 eV, where 0.5 was allowed and predicting no change gives 1.03", "least_change_taken_as_resolved": "0.65 eV"}}, "failed": {"barrier for electrons": "an error in a change of 1.63 eV, against a bar of 0.50 and 1.60 for predicting no change"}}, "known_limit": "Against 12 measured cases on GaN and SiC, ten of this method's conduction edges were within about 0.8 eV, as often high as low. MgO's was about 3 eV too low, and that of an oxide of Al and Ti 1.5 eV too high. So a change in the barrier for electrons between insulators was no better than predicting none.", "caveats": ["By our own rule, a cell is partly crystallised if its cations' strongest Bragg peak is over half a perfect crystal's. Glassy ones have 0.15 to 0.4 of it, and some lie between.", "The hybrid's gaps of these glasses can miss those of real films by about 2 eV either way. Silica's is 9.9 eV against a measured 8.9 (Afanas'ev and Stesmans, 2000), and MgO's barriers on GaN are 2.3 eV for holes and 0.1 for electrons, against a measured 1.2 and 2.8 (Supardan and colleagues, 2019)."], "quench_ps": 14.4, "partly_crystallised": false, "density_g_cm3": 2.973, "optical_permittivity_zz": 3.186, "gap_ev": {"r2scan": 3.016, "hse06": 3.982, "dielectric_dependent_pbe0": 5.24, "dielectric_dependent_pbe0_with_vibrations": 5.101}, "cations": {"Ca": {"anions_around": 5.375, "median_bond_angstrom": 2.349}, "Si": {"anions_around": 4.0, "median_bond_angstrom": 1.646}}, "largest_force_left_ev_angstrom": 0.053, "structure_from_learned_potential": {"lattice_angstrom": [[11.951, 0.0, 0.0], [0.0, 11.951, 0.0], [0.0, 0.0, 11.951]], "sites_fractional": [["Ca", 0.2179, 0.2426, 0.7619], ["O", 0.5496, 0.4917, 0.8666], ["Si", 0.8066, 0.5622, 0.7074], ["Ca", 0.9686, 0.0728, 0.8101], ["Ca", 0.0238, 0.2449, 0.3818], ["Ca", 0.7358, 0.9416, 0.094], ["Si", 0.643, 0.218, 0.0583], ["Ca", 0.2881, 0.6769, 0.3373], ["Ca", 0.8438, 0.4883, 0.4192], ["O", 0.0798, 0.01, 0.105], ["Ca", 0.9486, 0.2865, 0.629], ["O", 0.9615, 0.7031, 0.9293], ["Ca", 0.9225, 0.1348, 0.0698], ["Ca", 0.5743, 0.3053, 0.362], ["Ca", 0.0749, 0.5617, 0.5805], ["Ca", 0.4857, 0.3816, 0.7159], ["O", 0.448, 0.4332, 0.3222], ["Ca", 0.1007, 0.4895, 0.3429], ["Ca", 0.003, 0.7908, 0.7318], ["O", 0.3366, 0.0595, 0.8401], ["O", 0.5823, 0.979, 0.7263], ["O", 0.8326, 0.7826, 0.1182], ["O", 0.7689, 0.253, 0.0249], ["Ca", 0.3121, 0.4008, 0.2031], ["O", 0.9863, 0.6593, 0.4428], ["O", 0.6261, 0.1271, 0.4073], ["Ca", 0.8439, 0.7036, 0.2859], ["O", 0.6042, 0.2323, 0.7506], ["O", 0.197, 0.333, 0.0452], ["O", 0.8124, 0.5157, 0.8355], ["O", 0.0474, 0.2062, 0.9408], ["O", 0.2042, 0.3043, 0.3305], ["O", 0.7039, 0.6538, 0.6911], ["Ca", 0.4149, 0.1859, 0.9685], ["Ca", 0.7074, 0.0818, 0.8284], ["Ca", 0.5032, 0.0709, 0.2364], ["O", 0.3747, 0.7962, 0.4568], ["Ca", 0.7242, 0.8514, 0.6633], ["O", 0.123, 0.3854, 0.8386], ["O", 0.1552, 0.6585, 0.7209], ["Ca", 0.0047, 0.9656, 0.2668], ["O", 0.6586, 0.5135, 0.0634], ["Si", 0.5524, 0.4585, 0.9975], ["O", 0.0878, 0.8449, 0.5497], ["Ca", 0.4489, 0.1394, 0.6947], ["Ca", 0.6954, 0.225, 0.5806], ["Ca", 0.0546, 0.5903, 0.0943], ["O", 0.636, 0.8605, 0.5038], ["Ca", 0.9742, 0.8715, 0.0003], ["O", 0.3692, 0.3051, 0.8416], ["Ca", 0.5832, 0.5337, 0.2422], ["O", 0.849, 0.005, 0.9487], ["O", 0.4318, 0.486, 0.056], ["Ca", 0.2209, 0.9778, 0.7124], ["O", 0.3304, 0.0306, 0.5653], ["O", 0.2325, 0.5627, 0.4732], ["Ca", 0.5495, 0.7692, 0.3674], ["O", 0.8309, 0.0324, 0.2242], ["Si", 0.0843, 0.3345, 0.9633], ["O", 0.4561, 0.5605, 0.6358], ["O", 0.0941, 0.1332, 0.6553], ["O", 0.5991, 0.1005, 0.0012], ["O", 0.6093, 0.7779, 0.932], ["Ca", 0.6196, 0.5426, 0.5411], ["O", 0.387, 0.801, 0.7388], ["O", 0.8725, 0.1786, 0.4866], ["O", 0.1184, 0.8059, 0.336], ["Ca", 0.7733, 0.6672, 0.9714], ["O", 0.7391, 0.3824, 0.3094], ["Ca", 0.2386, 0.9838, 0.0067], ["Ca", 0.7863, 0.1963, 0.305], ["Ca", 0.9714, 0.02, 0.5426], ["Ca", 0.3126, 0.6785, 0.6086], ["O", 0.886, 0.9375, 0.6907], ["O", 0.3522, 0.8261, 0.0069], ["Ca", 0.8529, 0.3994, 0.1483], ["Ca", 0.0274, 0.5555, 0.8458], ["O", 0.915, 0.8653, 0.4078], ["Ca", 0.2332, 0.924, 0.4367], ["O", 0.1133, 0.9088, 0.8522], ["Ca", 0.2923, 0.4507, 0.9166], ["O", 0.1965, 0.6042, 0.9644], ["O", 0.6145, 0.2125, 0.1889], ["O", 0.6872, 0.625, 0.3734], ["Ca", 0.2335, 0.1808, 0.4968], ["Ca", 0.4726, 0.9035, 0.5841], ["O", 0.8379, 0.2068, 0.7519], ["Ca", 0.2331, 0.7525, 0.8617], ["O", 0.9262, 0.6209, 0.684], ["O", 0.9362, 0.5418, 0.241], ["Ca", 0.4736, 0.9097, 0.8646], ["O", 0.0072, 0.4037, 0.4898], ["O", 0.4557, 0.6831, 0.2248], ["Ca", 0.3691, 0.4292, 0.4937], ["O", 0.5645, 0.3186, 0.0017], ["Ca", 0.724, 0.9676, 0.381], ["O", 0.9592, 0.251, 0.2139], ["Si", 0.0267, 0.7882, 0.4382], ["O", 0.1113, 0.069, 0.3893], ["Ca", 0.5189, 0.8001, 0.0971], ["Ca", 0.7406, 0.3401, 0.8434], ["Ca", 0.3261, 0.6478, 0.0887], ["O", 0.5943, 0.909, 0.2325], ["O", 0.3412, 0.1076, 0.1287], ["O", 0.3302, 0.2845, 0.6122], ["Ca", 0.169, 0.1795, 0.1787], ["O", 0.7854, 0.4582, 0.6189], ["O", 0.2092, 0.5639, 0.208], ["O", 0.5671, 0.3623, 0.5376], ["O", 0.9928, 0.4252, 0.0088], ["Ca", 0.5364, 0.6616, 0.7851]]}, "structure_after_r2scan": {"lattice_angstrom": [[11.572, 0.898, -0.125], [0.898, 11.802, 0.058], [-0.125, 0.058, 12.312]], "sites_fractional": [["Ca", 0.2429, 0.2429, 0.7498], ["O", 0.5916, 0.4488, 0.8781], ["Si", 0.7913, 0.587, 0.6867], ["Ca", 0.9813, 0.0852, 0.8169], ["Ca", 0.0361, 0.2519, 0.38], ["Ca", 0.748, 0.9297, 0.0911], ["Si", 0.6203, 0.2316, 0.0879], ["Ca", 0.3142, 0.6324, 0.3514], ["Ca", 0.8333, 0.4654, 0.4216], ["O", 0.0837, 0.9988, 0.1052], ["Ca", 0.9675, 0.3066, 0.6386], ["O", 0.9115, 0.7541, 0.8714], ["Ca", 0.9117, 0.1236, 0.0739], ["Ca", 0.5705, 0.296, 0.3796], ["Ca", 0.0651, 0.5686, 0.5852], ["Ca", 0.5014, 0.3593, 0.7321], ["O", 0.4311, 0.4461, 0.3379], ["Ca", 0.1099, 0.4914, 0.3593], ["Ca", 0.0038, 0.8143, 0.7293], ["O", 0.3286, 0.0713, 0.843], ["O", 0.5977, 0.9428, 0.7173], ["O", 0.87, 0.7491, 0.1132], ["O", 0.7435, 0.2674, 0.0538], ["Ca", 0.3188, 0.3838, 0.2031], ["O", 0.9905, 0.6684, 0.4313], ["O", 0.6547, 0.1282, 0.4541], ["Ca", 0.8466, 0.6899, 0.2881], ["O", 0.6083, 0.1897, 0.7274], ["O", 0.1656, 0.3745, 0.0414], ["O", 0.8058, 0.5433, 0.8128], ["O", 0.0425, 0.2149, 0.966], ["O", 0.2082, 0.2948, 0.3136], ["O", 0.6656, 0.6719, 0.6674], ["Ca", 0.4094, 0.1949, 0.9512], ["Ca", 0.7264, 0.0498, 0.8061], ["Ca", 0.4903, 0.0598, 0.1828], ["O", 0.401, 0.7439, 0.473], ["Ca", 0.7519, 0.8431, 0.6296], ["O", 0.0914, 0.3854, 0.8323], ["O", 0.1576, 0.6329, 0.7463], ["Ca", 0.0222, 0.9693, 0.2693], ["O", 0.6338, 0.5281, 0.0749], ["Si", 0.5401, 0.4719, 0.9985], ["O", 0.1047, 0.8209, 0.553], ["Ca", 0.5169, 0.0999, 0.6031], ["Ca", 0.7275, 0.2376, 0.5988], ["Ca", 0.0461, 0.5615, 0.1124], ["O", 0.6359, 0.864, 0.4824], ["Ca", 0.9961, 0.8463, 0.995], ["O", 0.3577, 0.3373, 0.8419], ["Ca", 0.5801, 0.5219, 0.2545], ["O", 0.8565, 0.006, 0.9513], ["O", 0.4136, 0.5556, 0.99], ["Ca", 0.2454, 0.9777, 0.713], ["O", 0.3523, 0.9977, 0.5562], ["O", 0.2295, 0.5577, 0.4935], ["Ca", 0.5488, 0.7735, 0.353], ["O", 0.8284, 0.0237, 0.2192], ["Si", 0.0604, 0.3482, 0.9569], ["O", 0.4495, 0.546, 0.6658], ["O", 0.1108, 0.1379, 0.6567], ["O", 0.5883, 0.1171, 0.0259], ["O", 0.608, 0.7685, 0.9309], ["Ca", 0.5918, 0.5527, 0.5407], ["O", 0.38, 0.7977, 0.7458], ["O", 0.8904, 0.215, 0.4883], ["O", 0.1316, 0.8007, 0.342], ["Ca", 0.7815, 0.6744, 0.9608], ["O", 0.724, 0.3744, 0.3076], ["Ca", 0.2324, 0.9994, 0.9934], ["Ca", 0.7959, 0.1884, 0.3166], ["Ca", 0.981, 0.038, 0.543], ["Ca", 0.2967, 0.6722, 0.6214], ["O", 0.8784, 0.9744, 0.6844], ["O", 0.3487, 0.8295, 0.0052], ["Ca", 0.8373, 0.3964, 0.1593], ["Ca", 0.0027, 0.5852, 0.8408], ["O", 0.9226, 0.8914, 0.4194], ["Ca", 0.2519, 0.8975, 0.4426], ["O", 0.1205, 0.914, 0.8406], ["Ca", 0.2543, 0.4867, 0.8985], ["O", 0.1405, 0.653, 0.9861], ["O", 0.5964, 0.2043, 0.2144], ["O", 0.6873, 0.6176, 0.3684], ["Ca", 0.2438, 0.1617, 0.4996], ["Ca", 0.4934, 0.8414, 0.5993], ["O", 0.8539, 0.2366, 0.7585], ["Ca", 0.2468, 0.7521, 0.8686], ["O", 0.8972, 0.6601, 0.6618], ["O", 0.9356, 0.5121, 0.2591], ["Ca", 0.4812, 0.9092, 0.8553], ["O", 0.0299, 0.4061, 0.4997], ["O", 0.441, 0.6835, 0.2278], ["Ca", 0.3749, 0.4168, 0.5189], ["O", 0.5163, 0.3462, 0.056], ["Ca", 0.7222, 0.965, 0.3712], ["O", 0.9555, 0.2324, 0.2198], ["Si", 0.0368, 0.7906, 0.4383], ["O", 0.1195, 0.0602, 0.4036], ["Ca", 0.5218, 0.7587, 0.0868], ["Ca", 0.7861, 0.3641, 0.8795], ["Ca", 0.2879, 0.6782, 0.1063], ["O", 0.6011, 0.8896, 0.2105], ["O", 0.327, 0.1257, 0.099], ["O", 0.3543, 0.2548, 0.6018], ["Ca", 0.1493, 0.1977, 0.1568], ["O", 0.792, 0.4782, 0.6058], ["O", 0.2089, 0.5548, 0.2159], ["O", 0.5756, 0.3696, 0.5435], ["O", 0.9431, 0.4381, 0.9938], ["Ca", 0.5377, 0.6373, 0.8017]]}, "run_times": ["r²SCAN and HSE06 on the channel's crystal in our DFT code (4 atoms): 11 s on 16 vCPUs (Intel Xeon).", "melt and quench of the insulator on the channel with PET-MAD, 10 runs (295 atoms): 713 to 2,824 s each on 16 vCPUs (AMD EPYC, Intel Xeon).", "r²SCAN relaxation of the stack in our DFT code, 10 runs (385 atoms): 631 to 1,367 s each on 16 vCPUs (AMD EPYC, Intel Xeon).", "melt, quench and vibrations of the glass with PET-MAD, on its energy's gradient, 6 runs (111 atoms): 3,617 to 3,742 s each on 4 vCPUs (AMD EPYC).", "r²SCAN relaxation of the glass in our DFT code, 6 runs (111 atoms): 150 to 473 s each on 16 vCPUs (AMD EPYC).", "levels of the glass in our DFT code, once with HSE06 and twice with dielectric-dependent PBE0, 6 runs (111 atoms): 240 to 709 s each on 16 vCPUs (AMD EPYC, Intel Xeon)."]}